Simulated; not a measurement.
{"formula": "Zr", "space_group": "P6_3/mmc", "property": "the bulk modulus, at the volume where the RPA's energy is least", "method": {"name": "the RPA on the bulk modulus, starting from the crystal as relaxed in r²SCAN", "program": "VASP 6.6.1; our DFT code", "by_quantity": ["bulk modulus: RPA"], "in_general": "Exact exchange plus correlation in the random-phase approximation (RPA), on r²SCAN's orbitals, at five volumes, without vibrations. The ground state's own method gives the curve's shape. Against measurements listed by Goldzak et al. (2022) and Levämäki et al. (2014), it missed on average by 2% for seven simple insulators, 4% for ten nonmagnetic transition metals and 7% for five soft metals. r²SCAN missed by 3, 8 and 6%. VASP gives the exchange and correlation energies, or our DFT code for a soft metal, and in a check the other repeats them. Our own scripts choose the cells, combine and extrapolate the runs, and fit the curve.", "caveats": ["The error is judged from the energies' scatter and their changes with the settings, and from the error of the volume, on which a modulus depends steeply. It leaves out the RPA's own error."]}, "notes": ["The error is judged from the energies' scatter and their changes with the settings, and from the error of the volume, on which a modulus depends steeply. It leaves out the RPA's own error. The calculations went as far as 196 k-points."], "structure": {"cell": {"a": 3.246, "c": 5.153}, "sites": [["Zr", "2c", "1/3", "2/3", 0.25]], "relaxed_in": "r²SCAN", "starting_structure": "a measured one from the Crystallography Open Database"}, "values": {"bulk_modulus_by_the_RPA_in_GPa": 98}, "notes_on_the_results": {"notes": ["VASP calculated the energy by the RPA, with exact exchange, on r²SCAN's orbitals, at 19.24, 21.26, 23.50, 25.97 and 28.70 Å³ per atom. The cell's shape changes as it does under a slight pressure in r²SCAN.", "Bulk modulus by the RPA: 98 ± 7 GPa, at zero pressure and without vibrations. That is at 23.25 Å³ per atom, where its energy is least.", "From the same cells r²SCAN gives 96 GPa, at its own 23.50 Å³ per atom, and 99 at the RPA's volume. The two methods' own moduli differ by no more than the error, so this doesn't settle which is the larger.", "At those volumes the RPA's energy lies 271, 56, 0, 82 and 287 meV per atom above the lowest of them, and r²SCAN's figures are 300, 73, 0, 67 and 257.", "r²SCAN's curve is scaled and tilted to fit the RPA's energies, which scatter about it by 0.9 meV per atom. The symmetry is kept, so nothing here tests whether the crystal is stable."], "on_the_method": {"uncertainty_of_the_calculation": {"bulk modulus": "6.4 GPa"}}}, "run_times": {"this_calculation": ["Our DFT code, r²SCAN relaxation in a fixed cell, 7 runs (2 atoms, 5,200 k-points, 1 step): 7 to 10 s each on 4 vCPUs (AMD EPYC), summing to 61 s."]}}